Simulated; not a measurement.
{"formula": "Au6Ga2Al", "space_group": "C2/m", "property": "electric field gradients and quadrupole couplings", "method": {"name": "r²SCAN", "program": "dft", "known_error": "These runs use's own PAW data, which differ from the ground state's."}, "notes": ["The gradients are for atoms at rest. Vzz is the tensor's principal value of largest size. A coupling is the size of eQVzz/h, for the isotope's tabulated quadrupole moment Q (Stone, IAEA, INDC(NDS)-0833, 2021). A site's number counts its element's sites in the structure's order.", "Spin–orbit coupling is left out, which can move the gradients at and beside Au. In our tests it moved some heavy elements' by next to nothing, and Bi's in Bi₂Se₃ by over half."], "caution": "Some of these results are doubtful; see the notes after them.", "structure": {"cell": {"a": 11.667, "b": 4.617, "c": 7.508, "beta": 127.48}, "sites": [["Au", "4i", 0.162, 0, 0.851], ["Au", "4i", 0.2933, 0, 0.3289], ["Au", "4i", 0.4949, 0, 0.1805], ["Ga", "4i", 0.1313, 0, 0.467], ["Al", "2a", 0, 0, 0]], "relaxed_in": "r²SCAN", "starting_structure": "a calculated one from the Alexandria database"}, "values": {"sites": {"Au1": {"Vzz_1e21_V_per_m2": 9.39, "asymmetry": 0.12, "Vzz_axis": "towards a neighbouring Ga", "isotope": "197Au", "quadrupole_coupling_size_MHz": 124, "highest_NQR_line_MHz": 62.3}, "Au2": {"Vzz_1e21_V_per_m2": 12.5, "asymmetry": 0.15, "Vzz_axis": "at 80° to its shortest bond (to Ga)", "isotope": "197Au", "quadrupole_coupling_size_MHz": 165, "highest_NQR_line_MHz": 82.8}, "Au3": {"Vzz_1e21_V_per_m2": 8.52, "asymmetry": 0.85, "Vzz_axis": "at 87° to its shortest bond (to Al)", "isotope": "197Au", "quadrupole_coupling_size_MHz": 113, "highest_NQR_line_MHz": 62.8}, "Ga": {"Vzz_1e21_V_per_m2": 6.14, "asymmetry": 0.37, "isotope": "69Ga", "quadrupole_coupling_size_MHz": 25.4, "highest_NQR_line_MHz": 13.0}, "Al": {"Vzz_1e21_V_per_m2": 1.16, "asymmetry": 0.63, "isotope": "27Al", "quadrupole_coupling_size_MHz": 4.1, "highest_NQR_line_MHz": 1.15}}}, "ground_state": {"method": "r²SCAN", "program": "dft", "energy_above_hull_meV_per_atom": 63, "magnetic_order": "none"}, "notes_on_the_results": {"notes": ["By Löwdin's projections in the DFT code, Au1's d orbitals hold 9.69 electrons, and dxy + dx²−y² − (dxz + dyz)/2 − dz² is 0.00, with z along the axis of Vzz; Au2's d orbitals hold 9.64 electrons, and dxy + dx²−y² − (dxz + dyz)/2 − dz² is −0.02, with z along the axis of Vzz; Au3's d orbitals hold 9.69 electrons, and dxy + dx²−y² − (dxz + dyz)/2 − dz² is −0.07, with z along the axis of Vzz. These counts move charge from anions to cations, so they compare only between sites with like neighbours, and to about 0.03 electron. A positive imbalance makes Vzz more positive, but uneven p orbitals, which aren't counted, often outweigh it.", "The gradient at Au1, Au2 and Au3 is less sure than the known error says. Those of linear gold(I) were 11 to 38% too small, and those of square-planar gold(III) up to 1.9 mm/s off, most of all where the measured one is near zero.", "At Ga and Al, a coarser mesh of k-points may change the gradient by up to a quarter, or by 0.04 × 10²¹ V/m² where it is small.", "Where the asymmetry is near 1, Vzz's sign and axis say little."]}, "run_times": {"this_property": ["r²SCAN single point with electric field gradients (9 atoms, 2,376 k-points): 32 s on 16 vCPUs (Intel Xeon).", "r²SCAN single point with electric field gradients on a coarser k-mesh as a check (9 atoms, 1,176 k-points): 47 s on 4 vCPUs (Intel Xeon).", "r²SCAN single point (9 atoms, 576 k-points): 15 s on 16 vCPUs (AMD EPYC).", "Together these used 16 vCPU-minutes."]}}